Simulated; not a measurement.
{"formula": "LiAgMn2Br6", "space_group": "R3", "property": "band gap", "method": {"name": "HSE06, without phonons or spin–orbit coupling", "program": "dft"}, "notes": ["The least direct gap is taken within one spin.", "HSE06's band edges were sought on its k-mesh, at points where the ground state's bands lie at or near their edges, and where its own levels pointed to a narrower gap. So a place that symmetry doesn't fix is usually taken from those bands, and is only rough.", "Excitations within a partly filled d shell can absorb light far below this gap.", "Coordinates of k are in the reciprocal axes of the conventional cell.", "The remaining notes are on the crystal's structure and ground state.", "r²SCAN+U+rVV10 can choose the wrong magnetic order, or give one to a crystal that really has none."], "structure": {"cell": {"a": 6.838, "c": 18.537}, "sites": [["Li", "3a", 0, 0, 0], ["Ag", "3a", 0, 0, 0.4888], ["Mn", "3a", 0, 0, 0.1913], ["Mn", "3a", 0, 0, 0.6845], ["Br", "9b", 0.0148, 0.6742, 0.2652], ["Br", "9b", 0.0386, 0.3455, 0.763]], "relaxed_in": "r²SCAN+U+rVV10 (U = 1.7 eV on Mn)", "starting_structure": "a calculated one from the Alexandria database"}, "values": {"band_gap_eV": 4.08, "gap_type": "between opposite spins", "valence_top_at": "near k = (0, 0, 0.67)", "conduction_bottom_at": "Γ", "least_direct_gap_eV": 4.16, "least_direct_gap_at": "Γ", "sizes_of_the_largest_moments_within_atomic_spheres_μB": {"Mn": 4.54}}, "ground_state": {"method": "r²SCAN+U+rVV10", "program": "dft", "energy_above_hull_meV_per_atom": 38, "band_gap_eV": 3.33, "magnetic_order": "ferrimagnetic"}, "notes_on_the_results": {"notes": ["The valence top is in the spin of the negative moments, and the conduction bottom in the other.", "At their nearest, the two edges' k-points lie 0.23 Å⁻¹ apart.", "The remaining notes are on the crystal's structure and ground state.", "Its opposed Mn moments are equal, as in an antiferromagnet, and it counts as ferrimagnetic only because no symmetry relates their sites."], "on_the_method": {"known_error": "We have no test on such salts of divalent manganese, and in our tests on ten ionic halides without moments, to which it gave 4 to 6 eV, HSE06 was 1.1 to 2.6 eV narrower than the measured band gap."}}, "run_times": {"this_property": ["HSE06 single point with band energies (10 atoms, 25 k-points, bands at 4 k-points, spin-polarised): 50 s on 16 vCPUs (Intel Xeon)."]}}